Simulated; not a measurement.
{"formula": "Ba(PF6)F", "space_group": "P-1", "property": "relaxed structure and formation energy", "method": {"name": "r²SCAN", "program": "dft", "known_error": "On oxides and halides in our tests, it missed measured formation enthalpies by 0.07 eV per atom and volumes by 1% on average. Its competing phases and elements may have used any of our builds. Put on one zero, their energies agreed within 0.13 meV per atom in nine of ten, but about one magnetic run in fifty ended in another state."}, "notes": ["A learned potential took the relaxation's first steps, and DFT finished it. No distortion of lower symmetry was looked for, except any that an order of spins or orbitals brings, so the crystal may be unstable against one.", "The hull is built from a list of measured and predicted phases of these elements, in the same method. Most of those were relaxed by a learned potential and then loosely by DFT, which in a few left the potential's cell as it was.", "A label such as F1 counts that element's sites, in the structure's order.", "The formation energy is relative to bcc Ba, black P (measured enthalpies usually start from red P or else from white P, which lies higher) and F₂ molecules.", "Our list of phases has no other structure of this formula, so none was compared.", "The gap of a halide in r²SCAN is typically 25 to 35% too narrow, by our tests."], "values": {"formation_energy_eV_per_atom": -3.346, "energy_above_hull_meV_per_atom": 0, "cohesive_energy_eV_per_atom": 4.63, "band_gap_eV": 7.39, "gap_is_direct": true, "least_direct_gap_eV": 7.39, "density_g_per_cm3": 4.14, "volume_Å3_per_atom": 13.44, "magnetic_order": "none", "dimensions_of_bonding": 3, "is_polar": false, "nearest_neighbours_Å": {"P–F": 1.6, "Ba–F": 2.52}, "neighbours": {"Ba": "12 F (3 at 2.52 to 2.55 and 9 at 2.88 to 3.23 Å) [2 more F at 3.76 to 3.82 Å]", "P": "6 F (3 at 1.60 and 3 at 1.63 Å)", "F1, F3 and F6": "1 P at 1.63 Å and 2 Ba at 3.01 to 3.23 Å", "F2, F5 and F7": "1 P at 1.60 Å and 1 Ba at 2.88 to 2.91 Å", "F4": "3 Ba (1 at 2.52 and 2 at 2.55 Å)"}, "lowest_mixture_of_other_formulas": [{"formula": "Ba(PF6)2", "space_group": "P1", "share_of_atoms": 0.833, "formation_energy_eV_per_atom": -3.138, "structure_is_by_analogy": true}, {"formula": "BaF2", "space_group": "Fm-3m", "share_of_atoms": 0.167, "formation_energy_eV_per_atom": -4.183, "structure_is_from": "the Materials Project"}], "energy_above_that_mixture_meV_per_atom": -34}, "structure": {"cell": {"a": 4.705, "b": 7.306, "c": 7.516, "alpha": 106.23, "beta": 102.12, "gamma": 90.3}, "sites": [["Ba", "2i", 0.1691, 0.3317, 0.2772], ["P", "2i", 0.3576, 0.1907, 0.7951], ["F", "2i", 0.1096, 0.0691, 0.8459], ["F", "2i", 0.1492, 0.1808, 0.5941], ["F", "2i", 0.2149, 0.386, 0.8942], ["F", "2i", 0.2837, 0.5905, 0.5946], ["F", "2i", 0.3951, 0.6865, 0.2478], ["F", "2i", 0.4367, 0.7954, 0.9973], ["F", "2i", 0.5048, 0.0045, 0.2964]], "relaxed_in": "r²SCAN", "before_relaxation": {"source": "a guess, made by putting other elements into another crystal's structure, and relaxing or resizing it with learned potentials", "space_group": "P-1", "cell": {"a": 4.706, "b": 7.302, "c": 7.531, "alpha": 106.11, "beta": 101.31, "gamma": 90.72}, "sites": [["Ba", "2i", 0.1704, 0.332, 0.2794], ["P", "2i", 0.362, 0.1915, 0.7978], ["F", "2i", 0.1168, 0.0689, 0.8527], ["F", "2i", 0.1553, 0.1757, 0.5968], ["F", "2i", 0.2138, 0.386, 0.8935], ["F", "2i", 0.2828, 0.5945, 0.5931], ["F", "2i", 0.3928, 0.6841, 0.2484], ["F", "2i", 0.4331, 0.789, 0.9946], ["F", "2i", 0.495, 0.0028, 0.2904]]}}, "notes_on_the_results": {"notes": ["Through its 12 F, Ba shares a face with 1 P, edges with 6 Ba, and corners with 6 P. Through its 6 F, P shares a face with 1 Ba, and corners with 6 Ba.", "The relaxed crystal is itself among the listed phases, one built by analogy with a form of PbAsF₇.", "No moments survive from a start with parallel spins.", "The band gap is direct, at Γ."]}, "run_times": {"relaxation_and_ground_state": ["The learned potential PET-MAD, first guess at the structure, which DFT may not use (18 atoms): 10 s on 4 vCPUs (Intel Xeon).", "r²SCAN single point, 2 runs (18 atoms): 9 s (45 k-points, spin-polarised) and 9 s (160 k-points) on 16 vCPUs (AMD EPYC).", "r²SCAN relaxation (18 atoms, 45 k-points, 5 steps): 11 s on 16 vCPUs (AMD EPYC).", "r²SCAN single point with band energies (18 atoms, 45 k-points, bands at 152 k-points): 14 s on 16 vCPUs (AMD EPYC).", "r²SCAN single point with band energies (18 atoms, 45 k-points, bands at 7 k-points): 10 s on 4 vCPUs (AMD EPYC).", "Together these used 13 vCPU-minutes."]}}